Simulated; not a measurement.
{"formula": "PoO2", "space_group": "Fm-3m", "property": "point defect", "of": {"defect": "F on O's site"}, "method": {"name": "r²SCAN supercell at one k-point, searched from several starting structures in PBEsol, corrected for its size, and set against HSE06's band edges", "program": "VASP 6.6.1, with our DFT code for the band edges and the permittivity, and pydefect 0.10.1 for the correction", "known_error": "Twenty donors' levels were 0.15 eV from measured ones on average, but the seven deeper than 0.1 eV were 0.4 off and the worst 1.4; formation energies were 0.5 eV off for Schottky and Frenkel pairs, nearly all in halides, and a like calculation of neutral oxygen vacancies was 0.8 eV off."}, "notes": ["Charges from +1 to −1 were calculated, in a supercell of 60 atoms whose images lie 10.2 Å apart. There, at one mean-value k-point, away from Γ, VASP relaxed eleven defect structures with PBEsol, and then, with r²SCAN, the best at each charge that the defect held. A relaxation stops, often at its first step in the second functional, once it is predicted to gain under 4 meV more in the first or 8 meV in the second, and that gain is counted. One that runs out of steps may have up to 50 meV left. The size correction (after Kumagai and Oba) uses a static permittivity of over 200.", "Only the nearest neighbours are listed, so longer bonds may be left out. In such a compound of Po, HSE06's gap may be too wide as well as too narrow, and the levels' depths err with it. The edges' error also passes into the formation energies of charged states, and of those with a shallow or localised carrier.", "The remaining notes are on the crystal's structure and ground state.", "A real form can lie above another if it is made at high pressure or temperature. DFT can also misrank two forms, as r²SCAN puts rutile above anatase, and hcp Co above bcc.", "Nearly all the compounds of Po from which the hull is built are copies of like elements' compounds, so a missing competing phase is likelier than usual.", "Without spin–orbit coupling, the gap in r²SCAN of a compound of Pb, Bi or Po can be far wider than the real one, as it is in PbTe and Bi₂Te₃.", "With spin–orbit coupling a gap in r²SCAN is usually too narrow, so it needn't be nearer the real one than the gap without."], "caution": "The crystal's structure or ground state is in some doubt; see the notes after the results.", "structure": {"cell": {"a": 5.453}, "sites": [["Po", "4a", 0, 0, 0], ["O", "8c", 0.25, 0.25, 0.25]], "relaxed_in": "r²SCAN", "starting_structure": "a measured one from the Crystallography Open Database"}, "values": {"host_band_gap_eV": 2.58, "stable_charges": [1, 0], "transition_levels": [{"charges": "+1/0", "above_valence_band_eV": 2.58, "below_conduction_band_eV": 0.0, "kind": "shallow donor"}], "formation_energy_with_fermi_level_at_valence_band_top_eV": {"+1": -1.84, "0": 0.74, "-1": 3.63}, "formation_energy_with_fermi_level_in_mid_gap_eV": -0.55, "growth_for_these_energies": {"favours_the_defect": "most", "chemical_potentials_from_elements_at_0_K_eV": {"F": -3.25, "O": -1.52}, "in_equilibrium_with": ["elemental Po", "solid Po₂O₃F₂ (structure by analogy)"]}}, "ground_state": {"method": "r²SCAN", "program": "our DFT code", "energy_above_hull_meV_per_atom": 73, "magnetic_order": "none"}, "notes_on_the_results": {"notes": ["Aligned by the mean electrostatic potential, HSE06's valence-band top lies 0.51 eV below r²SCAN's, and its conduction-band bottom 0.13 eV above r²SCAN's, whose gap is 1.94 eV with the supercell's settings. These values leave out spin–orbit coupling, which narrows the ground state's gap by 0.62 eV. Unless it is said below, a deep level stays put while those edges move, so its depth changes by that edge's shift.", "The level (+1/0) is shallow: no deeper state of its electron was found by a search that began in PBEsol, and a hydrogen-like model with a calculated band mass of 0.32 free-electron masses binds it by under 0.01 eV. No negative state was found to be stable in the gap (though the crossing (+1/−1) lies only 0.15 eV inside the conduction band).", "At a charge of +1, it has 4 Po at 2.52 Å and 6 O at 2.79 to 2.82 Å, where O had 4 Po at 2.36 Å and 6 O at 2.73 Å.", "At a charge of −1 it or the atoms near it can rearrange, but the best such structure that was found misses being stable by 0.31 eV where it comes nearest: it has 6 O at 2.38 to 2.63 Å and 3 Po at 2.42 to 2.57 Å, where O had 4 Po at 2.36 Å and 6 O at 2.73 Å (of which 1 Po is now 3.86 Å away and 3 O are now 4.12 to 4.25 Å away), and lies 1.8 Å off the site.", "At a charge of −1 the extra electrons spread widely from each of the search's usual starting structures that settled in PBEsol, whose conduction band lies too low. So four distorted starting structures were relaxed again at a k-point where that band lies 0.81 eV higher. The lowest structure that kept those electrons localised was relaxed in r²SCAN at the usual k-point, and kept them there too.", "F₂ and O₂ are taken as no richer than at 1000 K and 1 bar, and all else is at 0 K. With the Fermi level less than 1.84 eV above the valence-band top its energy is below zero, so it would form until it had pushed the Fermi level back.", "The remaining notes are on the crystal's structure and ground state.", "Its volume ends 9% smaller than in the measured structure from which it began, which is beyond the usual error.", "The crystal lies 73 meV per atom above another structure of this formula, one built by analogy with a form of TeO₂, in space group Pbca."]}, "run_times": {"this_property": ["Our DFT code, r²SCAN single point (3 atoms, 6×6×6 k-mesh): 2 s on 4 vCPUs (AMD EPYC).", "Our DFT code, HSE06 single point with band energies (3 atoms, 6×6×6 k-mesh, bands at 2 k-points): 9 s on 16 vCPUs (AMD EPYC).", "Our DFT code, r²SCAN single point with band energies (3 atoms, 432 k-points, bands at 4 k-points): 2 s on 4 vCPUs (AMD EPYC).", "Our DFT code, r²SCAN DFPT Γ-point phonons, permittivity and Born charges with their ground state (3 atoms, 6×6×6 k-mesh, 6×6×6 k-mesh for the field's response in a reduced basis, 10×10×10 k-mesh for the sum of the electric susceptibility): 22 s on 4 vCPUs (Intel Xeon 6975P-C).", "Our DFT code, r²SCAN DFPT Γ-point phonons with their ground state (3 atoms, 1,024 k-points): 1.9 min on 4 vCPUs (AMD EPYC 7R43).", "pydefect, finite-size charge corrections, 11 runs: 1 to 3 s each on 4 vCPUs (AMD EPYC), summing to 22 s.", "Its runs, timed or not, include those on the perfect crystal, and any on an element, but not those behind its hull of competing phases."]}}